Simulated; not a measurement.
{"formula": "Li2AcInO4", "space_group": "I-42m", "property": "band gap", "method": {"name": "HSE06, without phonons or spin–orbit coupling, but for the values that name the coupling", "program": "dft", "known_error": "In our tests on crystals other than halides to which it gave 4 to 6 eV, HSE06 missed 14 measured band gaps by 0.4 eV on average, nearly always too narrow, and 28 edges of absorption by as much, either way."}, "notes": ["The change that spin–orbit coupling makes to the gap is from HSE06 made self-consistent with it."], "structure": {"cell": {"a": 5.499, "c": 6.969}, "sites": [["Li", "4d", 0, 0.5, 0.25], ["In", "2a", 0, 0, 0], ["Ac", "2b", 0, 0, 0.5], ["O", "8i", 0.2173, 0.2173, 0.1711]], "relaxed_in": "r²SCAN", "starting_structure": "a calculated one from the Alexandria database"}, "values": {"band_gap_eV": 4.24, "gap_type": "direct", "valence_top_at": "Γ", "conduction_bottom_at": "Γ", "least_direct_gap_eV": 4.24, "band_gap_with_spin_orbit_eV": 4.01, "least_direct_gap_with_spin_orbit_eV": 4.01}, "ground_state": {"method": "r²SCAN", "program": "dft", "energy_above_hull_meV_per_atom": 57, "band_gap_eV": 3.28, "band_gap_with_spin_orbit_eV": 3.09, "magnetic_order": "none"}, "run_times": {"this_property": ["HSE06 single point with band energies (8 atoms, 75 k-points, bands at 3 k-points): 16 s on 16 vCPUs (Intel Xeon).", "HSE06 single point (8 atoms, 45 k-points): 9 s on 16 vCPUs (Intel Xeon).", "HSE06+SOC single point (8 atoms, 45 k-points): 1.8 min on 16 vCPUs (Intel Xeon).", "Together these used 36 vCPU-minutes."]}}